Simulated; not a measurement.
{"formula": "AgIrF7", "space_group": "Pnma", "property": "orbital make-up of the electronic states", "method": {"name": "r²SCAN, with Löwdin's projections of the states", "program": "our DFT code", "known_error": "In our tests on 61 crystals, our DFT code and VASP agreed within 0.05 eV on a centre and 1 point on a share nine times in ten, but another choice of orbitals often changes a share by 10 to 60% of itself, and typically moves a centre by 0.1 eV, or by 0.3 for an early metal's d and 0.7 for a metal's p."}, "notes": ["Our DFT code projects the states on free atoms' orbitals, made orthogonal by Löwdin's method, and our own script averages over energy, so counts and shares are approximate.", "A shell's centre is the mean energy of the middle 80% of its filled states, over all its element's atoms, and its marks are the means around their 10% and 90% points. Its count includes its share of the bonds, so a formally empty shell has one too.", "What a shell has below the lowest energy that is counted, as in the 2s bands of N, O and F, is left out, so its count can be short.", "Energies are from the valence-band top, and states are counted down to −12 eV. A shell may have gaps between its marks, so its centre is a mean and needn't be a level. Weight in a distant band can pull a mark far out, and the centre too.", "The shares of the highest filled and the lowest empty state are means over any states that are degenerate with them. Those within 0.3 eV can differ, since a flatter band nearby can outweigh that state.", "The rest of the states lies in shells that aren't named, such as most elements' outer s, or in no orbital, as between the atoms. Most metals' empty p shells aren't projected on, so their neighbours' counts and shares take in part of that weight.", "These states are calculated without spin–orbit coupling, which would split Ir 5d, and could mix or swap the make-up of the band edges.", "The remaining notes are on the crystal's structure and ground state.", "The ground state's band edges weren't searched for again with spin–orbit coupling, so its gap with that may be too wide. The ground state's two gaps alone don't show whether spin–orbit coupling has inverted the bands.", "The magnetic orders were compared without spin–orbit coupling, which is strong on Ir, and can change which is lowest.", "r²SCAN can choose the wrong magnetic order, or give one to a crystal that really has none."], "caution": "The crystal's structure or ground state is in some doubt; see the notes after the results.", "structure": {"cell": {"a": 7.891, "b": 7.078, "c": 10.386}, "sites": [["Ag", "4c", 0.1495, 0.25, 0.245], ["Ir", "4c", 0.3057, 0.25, 0.5587], ["F", "4c", 0.0208, 0.25, 0.0154], ["F", "4c", 0.0946, 0.25, 0.6318], ["F", "4c", 0.401, 0.25, 0.2039], ["F", "8d", 0.1189, 0.5657, 0.1793], ["F", "8d", 0.2352, 0.0674, 0.4365]], "relaxed_in": "r²SCAN", "starting_structure": "a measured one from the Crystallography Open Database"}, "values": {"filled_shells": {"Ag 4d": {"electrons_per_atom": 9.4, "centre_eV": -2.28, "lower_mark_eV": -4.8, "upper_mark_eV": -1.0}, "Ir 5d": {"electrons_per_atom": 6.0, "centre_eV": -4.95, "lower_mark_eV": -7.6, "upper_mark_eV": -0.5}, "F 2p": {"electrons_per_atom": 5.5, "centre_eV": -4.16, "lower_mark_eV": -6.8, "upper_mark_eV": -1.9}}, "shares_within_0.3_eV_of_the_valence_band_top_percent": {"Ir 5d": 44, "F 2p": 38, "Ag 4d": 14, "the rest": 3}, "shares_within_0.3_eV_of_the_conduction_band_bottom_percent": {"Ag 4d": 42, "F 2p": 35, "Ir 5d": 18, "the rest": 5}, "shares_of_the_highest_filled_state_percent": {"Ir 5d": 53, "F 2p": 40, "Ag 4d": 5, "the rest": 2}, "shares_of_the_lowest_empty_state_percent": {"Ag 4d": 58, "F 2p": 29, "Ir 5d": 6, "the rest": 6}}, "ground_state": {"method": "r²SCAN", "program": "our DFT code", "energy_above_hull_meV_per_atom": 7, "magnetic_order": "antiferromagnetic"}, "notes_on_the_results": {"notes": ["The remaining notes are on the crystal's structure and ground state.", "Without a U, the gap in r²SCAN of a compound with moments on an open d shell can be several times too narrow."]}, "run_times": {"this_property": ["Our DFT code, r²SCAN single point with density of states (36 atoms, 48 k-points, 336-point k-mesh for the density of states, spin-polarised): 5.5 min on 16 vCPUs (AMD EPYC)."]}}